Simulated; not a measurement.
{"formula": "NbCo2Rh", "space_group": "P4/mmm", "property": "electric field gradients and quadrupole couplings", "method": {"name": "r²SCAN", "program": "dft", "known_error": "In our tests on 74 crystals, none a known magnet or with a U, 83 quadrupole couplings lay typically 10% from the measured ones, but small ones can be far off, and in four salts with nearly degenerate d orbitals Fe's Mössbauer splittings were mostly 1.6 to 3 times too large."}, "notes": ["The gradients are for atoms at rest. Vzz is the tensor's principal value of largest size. A coupling is the size of eQVzz/h, for the isotope's tabulated quadrupole moment Q (Stone, IAEA, INDC(NDS)-0833, 2021).", "The gradients are those of the magnetic state, whose order, uneven filling of the orbitals or slight distortion can give a site a gradient or an asymmetry that the structure's symmetry forbids. Where it makes a site's atoms differ, the largest is given. An NQR line leaves out the hyperfine field of that order, which would split it.", "The remaining notes are on the crystal's structure and ground state.", "r²SCAN puts the magnetic metals Cr, Fe and Co too low in energy beside many of their compounds, so one that has been made can seem unstable, most of all where that element is among its competing phases.", "r²SCAN can give a metal moments that are too large, or that the real one lacks, and can choose the wrong order."], "caution": "Some of these results are doubtful; see the notes after them.", "structure": {"cell": {"a": 3.705, "c": 3.79}, "sites": [["Nb", "1a", 0, 0, 0], ["Co", "2e", 0, 0.5, 0.5], ["Rh", "1c", 0.5, 0.5, 0]], "relaxed_in": "r²SCAN", "starting_structure": "a calculated one from the Alexandria database"}, "values": {"sites": {"Nb": {"Vzz_1e21_V_per_m2": 0.45, "asymmetry": 0.0, "Vzz_axis": "along c", "isotope": "93Nb", "quadrupole_coupling_size_MHz": 3.5, "highest_NQR_line_MHz": 0.583}, "Co": {"Vzz_1e21_V_per_m2": 4.3, "asymmetry": 0.47, "isotope": "59Co", "quadrupole_coupling_size_MHz": 43.6, "highest_NQR_line_MHz": 9.14}, "Rh": {"Vzz_1e21_V_per_m2": -6.77, "asymmetry": 0.0}}}, "ground_state": {"method": "r²SCAN", "program": "dft", "energy_above_hull_meV_per_atom": 42, "magnetic_order": "ferromagnetic"}, "notes_on_the_results": {"notes": ["By Löwdin's projections, Nb's d orbitals hold 4.33 electrons, and dxy + dx²−y² − (dxz + dyz)/2 − dz² is −0.02, with z along the axis of Vzz. These counts move charge from anions to cations, so they compare only between sites with like neighbours, and to about 0.03 electron. A positive imbalance makes Vzz more positive, but uneven p orbitals, which aren't counted, often outweigh it.", "At Co and Rh, a coarser mesh of k-points may change the gradient by up to a quarter, or by 0.04 × 10²¹ V/m² where it is small."]}, "run_times": {"this_property": ["r²SCAN single point with electric field gradients, 2 runs (4 atoms, spin-polarised): 26 s (7,260 k-points) and 51 s (18,522 k-points) on 16 vCPUs (AMD EPYC).", "r²SCAN single point (4 atoms, 3,888 k-points, spin-polarised): 2.9 min on 4 vCPUs (Intel Xeon).", "Together these used 32 vCPU-minutes."]}}